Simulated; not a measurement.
{"formula": "Cu2Te2Se5", "space_group": "C2/m", "property": "Seebeck coefficient against doping and temperature", "of": {"carriers": "holes"}, "method": {"name": "Boltzmann equation at a constant relaxation time, on HSE06's bands with spin–orbit coupling, as our own script fitted them to its levels and r²SCAN's", "program": "The DFT code and BoltzTraP2 26.3.1", "known_error": "In our tests on five undoped semimetals at 300 K, it had the wrong sign in two, and missed the measured coefficients by 8 to 79 μV/K, while it gave another, Fe₂VAl, a false gap of about 1 eV. In later tests with the DFT code on ScAs and WSi₂, whose bands overlap by over 1 eV, it had the right signs, and missed their small coefficients by up to 7 μV/K. Our only test on a doped crystal whose bands overlap by over 0.1 eV in r²SCAN was Cu₃SbSe₄, which is really a semiconductor, and there it missed measured coefficients by up to 370 μV/K."}, "notes": ["BoltzTraP2 interpolated the bands from 605 k-points that symmetry leaves distinct, and misses further points near the edges by about 3 meV.", "Each mass is that of one parabolic band with as many holes and the same conductivity or Seebeck coefficient. Those are of the holes alone, and count the undoped crystal's own among them.", "The values without an axis are for grains of all orientations side by side. In so low a symmetry the axes are the conductivity's principal ones, which are found anew at each doping and temperature.", "While one sign of carrier conducts, the coefficient depends on how the relaxation time changes with energy, and not on its length. The second set of values has scattering in proportion to the density of states, which in doped crystals missed measurements by more, nearly always falling short, and sometimes had the wrong sign. Among undoped semimetals it had the measured sign in CoSi, NbP, NbAs, TaAs and ScAs, but on r²SCAN's bands not in Fe₂VAl.", "Doping only moves the Fermi level in the static crystal's bands, which is crude at 10²¹ per cm³. Phonon drag and polarons are left out, and whether the crystal can be so doped or so heated isn't calculated.", "The remaining notes are on the crystal's structure and ground state.", "r²SCAN+rVV10 puts Cu's and Ag's filled d levels too high, so such a compound's gap is typically 0.6 to 1.1 eV too narrow, and can close."], "caution": "Some of these results are doubtful; see the notes after them.", "structure": {"cell": {"a": 17.774, "b": 4.037, "c": 6.422, "beta": 99.38}, "sites": [["Cu", "4i", 0.1286, 0, 0.8849], ["Te", "4i", 0.4232, 0, 0.6913], ["Se", "2a", 0, 0, 0], ["Se", "4i", 0.1525, 0, 0.5424], ["Se", "4i", 0.324, 0, 0.9368]], "relaxed_in": "r²SCAN+rVV10", "starting_structure": "a calculated one from the Alexandria database"}, "values": {"seebeck_coefficient_microvolt_per_K": null}, "ground_state": {"method": "r²SCAN+rVV10", "program": "dft", "energy_above_hull_meV_per_atom": 99, "magnetic_order": "none"}, "notes_on_the_results": {"notes": ["The fit to HSE06's levels misses by more than our check allows. So the figures are only a guide, and aren't counted as this crystal's values.", "The bands are r²SCAN's, corrected by a fit to HSE06's own levels at 63 k-points. Near the edges the fit misses a point that is left out of it by about 52 meV, on average.", "The bands have an overlap of 0.05 eV, against an overlap of 0.29 eV in r²SCAN with spin–orbit coupling. A narrow gap or an overlap can change much with the method, and these results with it. HSE06 was made self-consistent on a thin k-mesh, which can widen a narrow gap by about 0.05 eV.", "Within 0.3 eV of their top, the valence bands have maxima at a point near k = (0.94, 0.08, −0.05) (2 valleys) and at the zone-boundary point k = (0, 0, 0.5) (one valley, 0.27 eV lower). Here k is in the reciprocal axes of the conventional cell. Near the valence band's top the fit misses one of HSE06's own levels by 109 meV, so a valley there may be only the fit's, and the holes' masses and coefficients may be well off. Near the conduction band's bottom the fit misses one of HSE06's own levels by 54 meV. Valleys with a barrier of under 15 meV between them count as one.", "If the real crystal has a gap, even HSE06 may leave it too narrow or closed, since the structure was relaxed without one, which can move the bonds that set it.", "The undoped crystal's own electrons and holes change the coefficient by 10 μV/K or more up to 10²⁰ per cm³ at 300 K, up to 10²⁰ at 600 K and up to 10²¹ at 900 K, and the second set's often at heavier doping and lower temperature too. Those values hang on the overlap, and on giving electrons and holes the same relaxation time.", "The undoped values hang on the overlap, and the coefficient above all on the assumption that electrons and holes have the same relaxation time. At 300 and 600 K the two sets disagree even in its sign, so the bands alone don't settle it.", "The highest power factor is sought among the dopings of 10¹⁷ to 10²¹ per cm³ that give the coefficient the carriers' own sign, and leave the Fermi level within 0.5 eV of the overlap. At 300, 600 and 900 K its coefficient is under 100 μV/K in size, so the carriers' own conduction of heat would leave a poor thermoelectric."]}, "run_times": {"this_property": ["r²SCAN single point (9 atoms, 48 k-points): 13 s on 4 vCPUs (Intel Xeon).", "r²SCAN single point (9 atoms, 392 k-points): 17 s on 16 vCPUs (Intel Xeon).", "r²SCAN single point with band energies (9 atoms, 200 k-points, bands at 282 k-points): 28 s on 16 vCPUs (Intel Xeon).", "r²SCAN single point with band energies, 2 runs (9 atoms, 200 k-points): 24 s (bands at 28 k-points) and 38 s (bands at 15 k-points) on 4 vCPUs (Intel Xeon).", "r²SCAN+SOC single point with band energies, 13 runs (9 atoms, 240 k-points): from 35 s (bands at 9 k-points) to 1.9 min (bands at 89 k-points) on 16 vCPUs (Intel Xeon), summing to 15 min.", "Gaussian-process model of a hybrid's correction to the bands, 5 runs: 1 to 2 s each on 4 vCPUs (AMD EPYC), summing to 7 s.", "HSE06+SOC single point with band energies, 5 runs (9 atoms, 25 k-points, light settings): from 54 s (bands at 9 k-points) to 4.1 min (bands at 12 k-points) on 16 vCPUs, summing to 13 min.", "BoltzTraP2, band interpolation and Boltzmann transport (9 atoms, 8 bands, 605 irreducible k-points): 21 s on 4 vCPUs (AMD EPYC).", "BoltzTraP2, band interpolation and search for valleys (9 atoms, 8 bands, 605 irreducible k-points): 17 s on 4 vCPUs (AMD EPYC).", "Together these used 7.9 vCPU-hours."]}}